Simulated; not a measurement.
{"formula": "Cu8O7", "space_group": "Cm", "property": "surface energy and work function", "of": {"face": "(1 0 0)", "terminations": ["O, with O at 0.12 Å and Cu at 0.64 Å beneath it as cut", "O, with O at 0.10 Å and 4 Cu at 0.70 Å beneath it as cut"]}, "method": {"name": "r²SCAN on a slab", "program": "dft", "known_error": "In our r²SCAN tests on four faces of Fe and Ni, work functions were 0.25 to 1.0 eV too low, and Fe's mean surface energy matched measurement; other magnets' are untested."}, "notes": ["The slab was started in the crystal's magnetic order, and no other was tried at the face.", "The surface stress is rough: in our test on one face of a metal, it went from 0.8 to 1.9 N/m with the mesh and the thickness.", "The moments are sizes, for each element's outermost atoms, however deep those lie. Each is within a sphere whose radius is about 0.4 of its atom's shortest bond, so a change in that bond at the face changes the value by that alone.", "The cut breaks 12.1 Cu–O (1.85 to 2.01 Å) and 9.1 Cu–Cu (2.88 Å) bonds per nm², for the two new faces together.", "The slab's two sides differ, so its energy and stress are their means, and any pair of numbers is in the order of the terminations.", "The slab is bare and stoichiometric. A learned potential (PET-OMat) chose its cut and starting positions, from which r²SCAN relaxed it, with its middle held. A reconstruction may have been missed, and no other thickness was tried.", "The remaining notes are on the crystal's structure and ground state.", "r²SCAN binds monovalent Cu in oxides too weakly against divalent Cu and the metal, by about 0.1 eV for each Cu atom in our test against measurement. So it makes Cu₂O unstable against CuO and Cu, though the real one is stable.", "Without a U, r²SCAN can turn an insulating oxide or halide with moments into a metal.", "r²SCAN can give a metal moments that are too large, or that the real one lacks, and can choose the wrong order."], "caution": "Some of these results are doubtful; see the notes after them.", "structure": {"cell": {"a": 11.775, "b": 5.762, "c": 5.724, "beta": 120.57}, "sites": [["Cu", "2a", 0, 0, 0], ["Cu", "2a", 0.2394, 0, 0.4792], ["Cu", "2a", 0.4833, 0, 0.0041], ["Cu", "2a", 0.7452, 0, 0.5123], ["Cu", "4b", 0.2365, 0.2459, 0.0183], ["Cu", "4b", 0.4941, 0.25, 0.5019], ["O", "2a", 0.0627, 0, 0.369], ["O", "2a", 0.2993, 0, 0.9114], ["O", "2a", 0.4199, 0, 0.6184], ["O", "2a", 0.5601, 0, 0.3906], ["O", "2a", 0.6704, 0, 0.1207], ["O", "2a", 0.8089, 0, 0.8906], ["O", "2a", 0.932, 0, 0.6249]], "relaxed_in": "r²SCAN", "starting_structure": "a calculated one from the Materials Project", "slab": {"atoms": 45, "thickness_A": 15.2, "surface_cell": {"a": 5.76, "b": 5.72, "gamma": 90.0}}}, "values": {"mean_surface_energy_J_per_m2": 0.84, "work_function_eV": [5.38, 5.96], "mean_tensile_surface_stress_averaged_over_directions_N_per_m": 0.1, "outer_atoms_move_out_from_slab_middle_A": [{"O": -0.16}, {"O": 0.07}], "moment_within_spheres_of_topmost_atoms_μB": [{"Cu": 0.45, "O": 0.27}, {"Cu": {"least": 0.04, "greatest": 0.48}, "O": 0.46}], "their_moment_within_spheres_in_the_crystal_μB": [{"Cu": 0.56, "O": 0.22}, {"Cu": {"least": 0.19, "greatest": 0.54}, "O": 0.43}]}, "ground_state": {"method": "r²SCAN", "program": "dft", "energy_above_hull_meV_per_atom": 76, "magnetic_order": "ferrimagnetic", "kind_of_order_is_decided_in_this_method": false}, "notes_on_the_results": {"notes": ["Relaxing moves Cu atoms by up to 1.2 Å, so the values are of a face that has rearranged, and may no longer end as it was cut.", "Another cut of this face gives 0.89 J/m², as the mean of its two sides.", "The remaining notes are on the crystal's structure and ground state.", "The magnetic order is undecided, since the lowest states are too close to rank with confidence."]}, "run_times": {"this_property": ["The learned potential PET-OMat, first guess at the structure, which DFT may not use (15 atoms): 14 s on 4 vCPUs (AMD EPYC).", "The learned potential PET-OMat, screening and relaxations of candidate slabs, 5 runs: from 1.8 min (at most 108 atoms, 2 faces) to 10 min (at most 96 atoms, 13 faces) on 16 vCPUs, summing to 25 min.", "r²SCAN relaxation in a fixed cell, 5 runs (spin-polarised, cell with vacuum): from 2.3 min (45 atoms, 49 k-points, 5 steps) to 13 min (90 atoms, 25 k-points, 8 steps) on 16 vCPUs, summing to 27 min.", "r²SCAN single point, 9 runs (spin-polarised): from 2.9 min (45 atoms, 100 k-points, cell with vacuum) to 11 min (90 atoms, 49 k-points, cell with vacuum) on 16 vCPUs (AMD EPYC), summing to 39 min.", "Together these used 24 vCPU-hours.", "These runs were for 5 cuts of its faces together."]}}